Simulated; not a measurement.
{"formula": "MgGe(SO4)3", "space_group": "R3c", "property": "lattice thermal conductivity", "of": {"temperature_K": 300}, "method": {"name": "the phonons' Boltzmann equation by relaxation times, with three-phonon and isotope scattering, and wave-like tunnelling between branches, on forces from r²SCAN", "program": "The DFT code and phono3py 4.13, with our own scripts for the force constants", "known_error": "In our tests near 300 K, some in PBEsol, crystals that were too anharmonic for this method or had imaginary modes came out at 0.3 to 4 times the measured value."}, "notes": ["The crystal is taken as perfectly ordered, and any mixing of its elements on one kind of site, as in a solid solution, would usually lower the conductivity, and greatly if their masses differ widely.", "An element's sites are numbered in the order in which the structure lists them.", "Wavevectors q are in the reciprocal axes of the conventional cell.", "The remaining notes are on the crystal's structure and ground state.", "The gap in r²SCAN is typically 20 to 30% too narrow, by our tests."], "caution": "Some of these results are doubtful; see the notes after them.", "structure": {"cell": {"a": 8.139, "c": 22.682}, "sites": [["Mg", "6a", 0, 0, 0.0018], ["Ge", "6a", 0, 0, 0.2024], ["S", "18b", 0.0625, 0.3688, 0.2724], ["O", "18b", 0.0537, 0.2137, 0.5592], ["O", "18b", 0.0902, 0.207, 0.2543], ["O", "18b", 0.1009, 0.463, 0.6242], ["O", "18b", 0.1988, 0.4431, 0.3247]], "relaxed_in": "r²SCAN", "starting_structure": "a calculated one from the Materials Project"}, "values": {"conductivity_W_per_m_K": null}, "ground_state": {"method": "r²SCAN", "program": "dft", "energy_above_hull_meV_per_atom": 3, "magnetic_order": "none"}, "notes_on_the_results": {"notes": ["The conductivity isn't settled, since the fitted force constants give imaginary phonons, among them one of 13i cm⁻¹ at q = (1/4, 1/4, 0) (in the Brillouin zone of R3c), with 85% of its kinetic energy on O (27% on O1 and 25% on O2) and 10% on S, which may be the fit's error or a real instability.", "With the imaginary modes simply left out, phono3py gives 1.1 W/(m K) at 300 K, as a mean over directions, with principal values from 1.0 to 1.2. That is by relaxation times and tunnelling, and without four-phonon scattering. It may be far off, and counts as no value. In our test in DFT, five real crystals with modes of up to 110i cm⁻¹ came out at 0.3 to 1.9 times their measured conductivities.", "Its harmonic spectrum, by frozen waves, leaves it unsettled whether any mode is imaginary. The lowest came out at 11i cm⁻¹ at q = (1/4, 1/4, 0).", "The remaining notes are on the crystal's structure and ground state.", "The crystal's relaxation moved far from the starting structure."]}, "run_times": {"this_property": ["Drawing of randomly displaced supercells: 4 s on 4 vCPUs (AMD EPYC).", "r²SCAN single point, 52 runs: from 7 s (102 atoms, 2 k-points) to 38 s (170 atoms, 6 k-points) on 16 vCPUs (AMD EPYC), summing to 14 min.", "r²SCAN DFPT permittivity and Born charges with their ground state (34 atoms, 25 k-points, further k-points of its own for the field's response): 21 s on 16 vCPUs (AMD EPYC).", "phono3py, harmonic phonons, after a fit of force constants to given forces (34 atoms, 225 q-points): 4.4 min on 16 vCPUs (AMD EPYC).", "phono3py, phonon Boltzmann transport by relaxation times with three-phonon scattering, after a fit of force constants to given forces (34 atoms, 225 q-points): 8.4 min on 16 vCPUs (AMD EPYC).", "Together these used 7.2 vCPU-hours."]}}